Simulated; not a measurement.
{"formula": "Mg2Co3Cu", "space_group": "R-3m", "property": "optical response and colour of a metal", "method": {"name": "r²SCAN", "program": "dft", "known_error": "In our tests on 21 metals, its reflectance near 633 nm missed the measured one by 4 percentage points in the median, but by 19 to 28 in copper, TiN and AuAl₂, and in an earlier test by 38 in VN."}, "notes": ["The spectrum is that of independent particles, without local fields or spin–orbit coupling. The free electrons' damping isn't calculated, but taken as 0.1 eV. The transitions between bands are smeared by 0.1 eV, and their lifetimes, which would smooth peaks and dips, are left out.", "A reflectance is a flat surface's at normal incidence, and the colour is that of its mirror reflection in daylight. They and ε are means over polarisations. The film is free-standing and has that mean ε, and the sunlight is AM1.5G. The sphere is far smaller than the wavelength, and a value for a range is a mean over photon energy.", "These are the figures of the magnetic order that is given, and can change much with that order. The plasma energy and colour can be far off if the moments are false.", "The lowest plasmon is taken as the first energy at which ε₁ rises through zero with an ε₂ under 2, or under 5 if that zero is sharp. The strongest peak of energy loss can lie far higher. Over 8 eV ε₁ often grazes zero, so the plasmon can be many eV wide, and another zero could have counted. Its energy hasn't been tested against measurement.", "The remaining notes are on the crystal's structure and ground state.", "r²SCAN puts the magnetic metals Cr, Fe and Co too low in energy beside many of their compounds, so one that has been made can seem unstable, most of all where that element is among its competing phases.", "r²SCAN can give a metal moments that are too large, or that the real one lacks, and can choose the wrong order."], "caution": "The crystal's structure or ground state is in some doubt; see the notes after the results.", "structure": {"cell": {"a": 4.754, "c": 12.382}, "sites": [["Mg", "6c", 0, 0, 0.3762], ["Co", "9d", 0.5, 0, 0.5], ["Cu", "3a", 0, 0, 0]], "relaxed_in": "r²SCAN", "starting_structure": "a calculated one from the Alexandria database"}, "values": {"unscreened_plasma_energy_of_free_electrons_eV": 6.05, "least_unscreened_plasma_energy_over_polarisations_eV": 5.63, "polarisation_of_plasmon_and_onset": "none, as they are those of the mean ε", "lowest_plasmon_eV": 12.33, "interband_onset_eV": null, "reflectance_percent": {"450 nm": 56, "550 nm": 58, "633 nm": 63, "650 nm": 64}, "permittivity_at_633_nm": {"ε1": -8.3, "ε2": 16}, "interband_ε2": {"0.5 eV": 48, "0.75 eV": 36, "1 eV": 28, "1.25 eV": 21, "1.5 eV": 17, "2 eV": 15, "3 eV": 11, "5 eV": 5.8}, "plasmonic_quality_−ε1/ε2_at_633_nm": 0.54, "colour_CIELAB": {"L*": 81, "a*": 3, "b*": 2, "C*": 4}, "sunlight_absorbed_by_an_opaque_piece_percent": 32, "daylight_through_a_10_nm_film_percent": 29, "width_of_hyperbolic_range_eV": 0.0, "absorption_of_a_small_sphere_in_water_um2_per_um3": {"400 to 700 nm": 20, "700 to 1350 nm": 4.8}, "mean_interband_ε2_from_800_to_2500_nm": 29}, "ground_state": {"method": "r²SCAN", "program": "dft", "energy_above_hull_meV_per_atom": 71, "magnetic_order": "ferromagnetic", "kind_of_order_is_decided_in_this_method": false}, "notes_on_the_results": {"notes": ["The free electrons' plasma energy is 6.05 eV (6.2 across c and 5.6 along c). With the transitions between bands, the lowest plasmon lies at 12.33 eV, where the mean ε₁ rises through zero and ε₂, with the free electrons' part, is 1.2.", "The mean ε₂ of the transitions between bands is already over 1 at 0.3 eV, the lowest energy that is looked at, so no onset is given. A clear window, in which it stays under 1 just above the plasmon, is looked for only where the plasmon lies under 5 eV.", "At 633 nm, depending on the polarisation, it reflects 61% across c and 65% along c, a contrast of 3 points by the unrounded values.", "The absorption of a small sphere of it in water has no strong, clear peak between 0.5 and 5 eV, but rises to 85 μm² per μm³ by 5 eV. The sphere's plasmon needs ε₁ near −3.5 and a small ε₂.", "From 1.48 eV to 1.66 eV, ε₁ is negative for one polarisation and positive for another. But to count as hyperbolic it has to be larger in size than ε₂ in both, and no such range is 0.05 eV wide. Within that stretch it comes nearest at 1.56 eV, where ε is −18 + 16i across c and 0.83 + 22i along c.", "The remaining notes are on the crystal's structure and ground state.", "The magnetic order is undecided, since the lowest states are too close to rank with confidence."]}, "run_times": {"this_property": ["r²SCAN single point with independent-particle optics (6 atoms, 1,296 k-points, 648-point k-mesh for the optics, 90 bands, k·p interpolation between the k-points, spin-polarised): 2.3 min on 4 vCPUs (AMD EPYC)."]}}